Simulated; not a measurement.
{"formula": "Mn4Al13Si4", "space_group": "F-43m", "property": "surface energy and work function", "of": {"face": "(1 0 0)", "terminations": ["Al, with 5 Al at 0.65 Å, Al at 1.30 Å, 2 Si at 2.04 Å, 2 Mn at 2.34 Å and Al at 2.76 Å beneath it as cut", "2 Si, with 2 Mn at 0.30 Å beneath it as cut"]}, "method": {"name": "r²SCAN on a slab", "program": "dft", "known_error": "In our r²SCAN tests on four faces of Fe and Ni, work functions were 0.25 to 1.0 eV too low, and Fe's mean surface energy matched measurement; other magnets' are untested."}, "notes": ["The surface stress is rough: in our test on one face of a metal, it went from 0.8 to 1.9 N/m with the mesh and the thickness.", "The moments are sizes, for each element's outermost atoms, however deep those lie. Each is within a sphere whose radius is about 0.4 of its atom's shortest bond, so a change in that bond at the face changes the value by that alone.", "The slab's two sides differ, so its energy and stress are their means, and any pair of numbers is in the order of the terminations.", "The slab is bare and stoichiometric. A learned potential (PET-OMat) chose its cut and starting positions, from which r²SCAN relaxed it, with its middle held. A reconstruction may have been missed, and no other thickness was tried.", "The remaining notes are on the crystal's structure and ground state.", "r²SCAN can give a metal moments that are too large, or that the real one lacks, and can choose the wrong order."], "caution": "Some of these results are doubtful; see the notes after them.", "values": {"mean_surface_energy_J_per_m2": 1.4, "work_function_eV": [4.37, 4.69], "mean_tensile_surface_stress_averaged_over_directions_N_per_m": 1.6, "outer_atoms_move_out_from_slab_middle_A": [{"Al": -0.09}, {"Si": 0.02}], "moment_within_spheres_of_topmost_atoms_μB": [{"Mn": 2.12}, {"Mn": 3.2}], "their_moment_within_spheres_in_the_crystal_μB": [{"Mn": {"least": 1.21, "greatest": 1.58}}, {"Mn": 1.21}]}, "structure": {"cell": {"a": 10.761}, "sites": [["Mn", "16e", 0.343, 0.343, 0.343], ["Al", "4a", 0, 0, 0], ["Al", "24f", 0.3058, 0, 0], ["Al", "24g", 0.5605, 0.25, 0.25], ["Si", "16e", 0.1289, 0.1289, 0.1289]], "relaxed_in": "r²SCAN", "starting_structure": "a guess, made by putting other elements into another crystal's structure, and relaxing or resizing it with learned potentials", "slab": {"atoms": 42, "thickness_A": 10.8, "surface_cell": {"a": 7.6, "b": 7.62, "gamma": 90.0}}}, "ground_state": {"method": "r²SCAN", "program": "dft", "energy_above_hull_meV_per_atom": 48, "magnetic_order": "ferrimagnetic", "kind_of_order_is_decided_in_this_method": false}, "notes_on_the_results": {"notes": ["Relaxing moves Al atoms by up to 1.2 Å, so the values are of a face that has rearranged, and may no longer end as it was cut.", "The slab was started in the crystal's magnetic order, and no other was tried, but the spins of some Mn atoms near a face turned over.", "The cut breaks 20.7 Al–Al (2.82 to 2.96 Å), 13.8 Al–Si (2.40 to 2.75 Å) and 10.4 Mn–Al (2.41 to 2.73 Å) bonds per nm², for the two new faces together.", "Another cut of this face gives 1.45 J/m², as the mean of its two sides.", "The remaining notes are on the crystal's structure and ground state.", "The magnetic order is undecided, since the lowest states are too close to rank with confidence.", "In its magnetic order, a distortion strains the crystal by up to 0.3% and shifts atoms by up to 0.03 Å, which is averaged out in the structure that is given."]}, "run_times": {"this_property": ["The learned potential PET-OMat, first guess at the structure, which DFT may not use (21 atoms): 9 s on 4 vCPUs (Intel Xeon).", "The learned potential PET-OMat, screening and relaxations of candidate slabs, 4 runs: from 48 s (at most 96 atoms, 1 face) to 3.0 min (at most 96 atoms, 4 faces) on 16 vCPUs (AMD EPYC), summing to 7.8 min.", "r²SCAN relaxation in a fixed cell, 6 runs (spin-polarised, cell with vacuum): from 87 s (42 atoms, 25 k-points, 5 steps) to 7.5 min (84 atoms, 15 k-points, 6 steps) on 16 vCPUs (AMD EPYC), summing to 26 min.", "r²SCAN single point, 11 runs (spin-polarised): from 2.1 min (42 atoms, 64 k-points, cell with vacuum) to 10 min (84 atoms, 40 k-points, cell with vacuum) on 16 vCPUs (AMD EPYC), summing to 52 min.", "Together these used 23 vCPU-hours.", "These runs were for 6 cuts of its faces together."]}}